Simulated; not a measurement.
{"formula": "NdFe4Sb12", "space_group": "Im-3", "property": "magnetic moments under pressure", "method": {"name": "r²SCAN, from cells of slightly less and more volume with the shape and atoms relaxed, at 0 K", "program": "our DFT code", "known_error": "In our tests of r²SCAN on three strongly magnetic metals, the net moment's fall with pressure was within 12% of the measured one in two of them, but three times too small in YFe₂, and in 29 crystals whose d ln m/d ln V was 1 or more, another meta-GGA found no magnetic order in half, and typically differed by a factor of two in the rest; none of those tests used our PAW files with 4f in the core."}, "notes": ["The values leave out spin–orbit coupling.", "The remaining notes are on the crystal's structure and ground state.", "Nd is calculated as trivalent, with its 4f electrons held in the core, so their moment and levels are left out. Its PAW file is pslibrary's, regenerated with an added f projector that was set by agreement with VASP.", "r²SCAN puts the magnetic metals Cr, Fe and Co too low in energy beside many of their compounds, so one that has been made can seem unstable, most of all where that element is among its competing phases.", "r²SCAN can give a metal moments that are too large, or that the real one lacks, and can choose the wrong order."], "values": {"log_moment_slope_with_log_volume": 5.24, "hydrostatic_bulk_modulus_GPa": 76.0}, "structure": {"cell": {"a": 9.175}, "sites": [["Nd", "2a", 0, 0, 0], ["Fe", "8c", 0.25, 0.25, 0.25], ["Sb", "24g", 0, 0.1606, 0.3354]], "relaxed_in": "r²SCAN", "starting_structure": "a calculated one from the Materials Project"}, "ground_state": {"method": "r²SCAN", "program": "our DFT code", "energy_above_hull_meV_per_atom": 63, "magnetic_order_without_4f_moments": "antiferromagnetic"}, "notes_on_the_results": {"notes": ["With 2% less and more volume (steps of 0.02 in ln V), and the shape and atoms relaxed, in the same magnetic order, the pressure changes by +1.62 and −1.42 GPa, which is a bulk modulus of 76.0 GPa.", "The integral of the spin density's size, which is 0.38 μB per atom, changes by −10.24% when squeezed and by +10.72% when stretched, so d ln m/d ln V is 5.24."]}, "run_times": {"this_property": ["Our DFT code, r²SCAN relaxation in a fixed cell, 3 runs (34 atoms, 128 k-points, spin-polarised, 3 steps): 1.8 to 2.8 min each on 16 vCPUs (AMD EPYC), summing to 7.0 min."]}}